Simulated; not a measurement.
{"formula": "Zr2IrPd", "space_group": "P2_1/m", "property": "relaxed structure and formation energy", "method": {"name": "r²SCAN", "program": "dft", "known_error": "On alloys and other crystals with few anions or none in our tests, it missed measured formation enthalpies by 0.05 eV per atom and volumes by 1.5% on average. Its competing phases and elements may have used one too. Put on one zero, their energies agreed within 0.13 meV per atom in nine of ten, but about one magnetic run in fifty ended in another state."}, "notes": ["A learned potential took the relaxation's first steps, and DFT finished it. No distortion of lower symmetry was looked for, except any that an order of spins or orbitals brings, so the crystal may be unstable against one.", "The values with spin–orbit coupling rest on a further run, with no atom moved. All the others leave it out.", "The hull is built from a list of measured and predicted phases of these elements, in the same method. Most of those were relaxed by a learned potential and then loosely by DFT, which in a few left the potential's cell as it was.", "In our tests the cohesive energies of 22 transition metals missed by 0.4 eV per atom on average, and a compound carries its elements' errors in proportion.", "The states at the Fermi level are averaged over about 0.1 eV.", "A label such as Zr1 counts that element's sites, in the structure's order."], "values": {"formation_energy_eV_per_atom": -0.863, "energy_above_hull_meV_per_atom": 0, "cohesive_energy_eV_per_atom": 6.51, "band_gap_eV": 0.0, "states_at_fermi_level_per_eV_per_atom": 0.72, "unenhanced_sommerfeld_coefficient_mJ_per_K2_per_mol_of_atoms": 1.71, "density_g_per_cm3": 10.69, "volume_Å3_per_atom": 18.68, "magnetic_order": "none", "formation_energy_with_spin_orbit_eV_per_atom": -0.858, "band_gap_with_spin_orbit_eV": 0.0, "states_at_fermi_level_with_spin_orbit_per_eV_per_atom": 0.71, "dimensions_of_bonding": 3, "is_polar": false, "nearest_neighbours_Å": {"Zr–Ir": 2.74, "Zr–Pd": 2.78}, "neighbours": {"Zr1": "4 Ir (1 at 2.74, 2 at 2.77 and 1 at 2.98 Å), 3 Pd (2 at 2.80 and 1 at 2.93 Å) and 6 Zr (1 at 3.26, 1 at 3.43 and 4 at 3.50 Å)", "Zr2": "3 Ir (2 at 2.75 and 1 at 2.86 Å), 4 Pd (1 at 2.78, 2 at 2.81 and 1 at 2.91 Å) and 8 Zr at 3.26 to 3.71 Å", "Ir": "7 Zr at 2.74 to 2.98 Å and 4 Pd (2 at 2.88, 1 at 3.33 and 1 at 3.36 Å)", "Pd": "7 Zr at 2.78 to 2.93 Å and 4 Ir (2 at 2.88, 1 at 3.33 and 1 at 3.36 Å)"}, "lowest_mixture_of_other_formulas": [{"formula": "Zr4Ir3Pd", "space_group": "Pm", "share_of_atoms": 0.5, "formation_energy_eV_per_atom": -0.913, "structure_is_by_analogy": true}, {"formula": "Zr4IrPd3", "space_group": "Pm", "share_of_atoms": 0.5, "formation_energy_eV_per_atom": -0.776, "structure_is_by_analogy": true}], "energy_above_that_mixture_meV_per_atom": -18}, "structure": {"cell": {"a": 5.459, "b": 4.34, "c": 6.687, "beta": 109.41}, "sites": [["Zr", "2e", 0.2096, 0.25, 0.4304], ["Zr", "2e", 0.229, 0.25, 0.9225], ["Ir", "2e", 0.678, 0.25, 0.2958], ["Pd", "2e", 0.6898, 0.25, 0.7962]], "relaxed_in": "r²SCAN", "before_relaxation": {"source": "a guess, made by putting other elements into another crystal's structure, and relaxing or resizing it with learned potentials", "space_group": "P2_1/m", "cell": {"a": 5.435, "b": 4.373, "c": 6.735, "beta": 110.68}, "sites": [["Zr", "2e", 0.2122, 0.25, 0.4297], ["Zr", "2e", 0.2314, 0.25, 0.9206], ["Ir", "2e", 0.6763, 0.25, 0.296], ["Pd", "2e", 0.6866, 0.25, 0.7977]]}}, "notes_on_the_results": {"notes": ["The formation energy is relative to ω-Zr (lower in r²SCAN than its usual form), fcc Ir and fcc Pd (ferromagnetic in r²SCAN, unlike the real metal; the moments lower it by about 10 meV per atom).", "Learned potentials relaxed some other structures of this formula and put them higher, and DFT didn't calculate them. The nearest is in space group Fm-3m, and is estimated to lie about 100 meV per atom higher.", "The relaxed crystal is itself among the listed phases, one built by analogy with a form of Zr₂IrZn.", "No lower state came from starting with parallel or opposed spins."]}, "run_times": {"relaxation_and_ground_state": ["The learned potential PET-MAD, first guess at the structure, which DFT may not use (8 atoms): 15 s on 4 vCPUs (AMD EPYC).", "r²SCAN single point, 9 runs (8 atoms): from 15 s (72 k-points, spin-polarised) to 38 s (216 k-points, spin-polarised, light settings) on 4 vCPUs (AMD EPYC), summing to 4.0 min.", "r²SCAN single point, 3 runs: from 10 s (8 atoms, 560 k-points) to 17 s (16 atoms, 120 k-points, spin-polarised, light settings) on 16 vCPUs (AMD EPYC), summing to 43 s.", "r²SCAN relaxation (8 atoms, 270 k-points, 6 steps): 13 s on 16 vCPUs (AMD EPYC).", "r²SCAN single point with band energies (8 atoms, 294 k-points, bands at 420 k-points): 17 s on 16 vCPUs (AMD EPYC).", "r²SCAN single point with density of states (8 atoms, 150 k-points, 1,200-point k-mesh for the density of states): 8 s on 16 vCPUs (AMD EPYC).", "r²SCAN+SOC single point with density of states (8 atoms, 150 k-points, 1,200-point k-mesh for the density of states): 40 s on 16 vCPUs (AMD EPYC).", "Together these used 49 vCPU-minutes."]}}